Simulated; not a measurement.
{"formula": "Ba2AlSn2", "space_group": "C2/m", "property": "electric field gradients and quadrupole couplings", "method": {"name": "r²SCAN", "program": "dft", "known_error": "In our tests on 74 crystals, 83 quadrupole couplings of various elements lay typically 10% from the measured ones, and within 25% four times in five, though small ones can be far off."}, "notes": ["The gradients are for atoms at rest. Vzz is the tensor's principal value of largest size. A coupling is the size of eQVzz/h, for the isotope's tabulated quadrupole moment Q (Stone, IAEA, INDC(NDS)-0833, 2021). A site's number counts its element's sites in the structure's order.", "Spin–orbit coupling is left out, which can move the gradients at and beside Sn. In our tests it moved some heavy elements' by next to nothing, and Bi's in Bi₂Se₃ by over half.", "At Ba1, Ba2, Sn1 and Sn2, a coarser mesh of k-points may change the gradient by up to a quarter, or by 0.04 × 10²¹ V/m² where it is small."], "values": {"sites": {"Ba1": {"Vzz_1e21_V_per_m2": -6.29, "asymmetry": 0.26, "isotope": "137Ba", "quadrupole_coupling_size_MHz": 35.9, "highest_NQR_line_MHz": 18.2}, "Ba2": {"Vzz_1e21_V_per_m2": 3.26, "asymmetry": 0.3, "isotope": "137Ba", "quadrupole_coupling_size_MHz": 18.6, "highest_NQR_line_MHz": 9.44}, "Al": {"Vzz_1e21_V_per_m2": -1.14, "asymmetry": 0.48, "Vzz_axis": "towards a neighbouring Sn", "isotope": "27Al", "quadrupole_coupling_size_MHz": 4.06, "highest_NQR_line_MHz": 1.17}, "Sn1": {"Vzz_1e21_V_per_m2": 12.1, "asymmetry": 0.65}, "Sn2": {"Vzz_1e21_V_per_m2": 2.34, "asymmetry": 0.38}}}, "structure": {"cell": {"a": 13.147, "b": 4.63, "c": 12.56, "beta": 108.87}, "sites": [["Ba", "4i", 0.0888, 0, 0.4065], ["Ba", "4i", 0.3058, 0, 0.8609], ["Al", "4i", 0.4193, 0, 0.1827], ["Sn", "4i", 0.0385, 0, 0.9045], ["Sn", "4i", 0.3502, 0, 0.3571]], "relaxed_in": "r²SCAN", "starting_structure": "a calculated one from the Alexandria database"}, "ground_state": {"method": "r²SCAN", "program": "dft", "energy_above_hull_meV_per_atom": 64, "magnetic_order": "none"}, "notes_on_the_results": {"notes": ["By Löwdin's projections, Al's p orbital along the axis of Vzz holds 0.73 electrons, and the two across it 0.75 each on average. These counts move charge from anions to cations, so they compare only between sites with like neighbours, and to about 0.03 electron. In our tests an imbalance of under 0.2 electron followed the gradient poorly."]}, "run_times": {"this_property": ["r²SCAN single point with electric field gradients, 2 runs (10 atoms): 27 s (540 k-points) and 56 s (1,152 k-points) on 16 vCPUs (Intel Xeon).", "r²SCAN single point (10 atoms, 288 k-points): 26 s on 16 vCPUs (Intel Xeon).", "Together these used 29 vCPU-minutes."]}}